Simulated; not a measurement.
{"series": "Capture at the levels of N_B in cubic BN", "what_changes": "the charge", "about": "These values are gathered from the members' own records, and the series may have further members that aren't given here. A pair of members is compared in the methods that have both. The methods disagree on it if two put it in opposite orders, each by more than any stated margin, and it's otherwise too close to tell if one is within that margin. Signs are counted likewise. A percentage is null where the mean size is within the margin. Agreement between methods doesn't show that they're right.", "quantities": [{"quantity": "the level above the valence band, in eV", "methods_and_checks": ["DFT, in supercells of 120 to 224 sites, with the screened hybrid HSE06, r²SCAN with 1/ε∞ of exact exchange (DD-r²SCAN), the middle-range hybrid HISS and plain r²SCAN. Each has its own band edges and its own curves, along the line between the two charges' minima. A small v is a vacancy. HSE06's levels passed their lab check, missing 55 measured ones, mostly in Si, Ge and GaN, by 0.13 eV on average (10% of the gap), while HISS's and r²SCAN's failed it. HSE06's differences within a host missed by 0.14 eV, nearly their own mean size, its only three in oxides were about 0.4 eV too shallow, and no gate oxide or silicon nitride was checked."], "members": [{"member": "(+2/+1)", "note": "Its own record has further notes.", "HSE06": 1.46, "DD-r²SCAN": 1.73, "HISS": 1.83, "r²SCAN": 0.82}, {"member": "(+1/0)", "HSE06": 2.8, "DD-r²SCAN": 3.25, "HISS": 3.16}, {"member": "(0/-1)", "note": "Its own record has further notes.", "HSE06": 4.79, "DD-r²SCAN": 5.08, "HISS": 5.41, "r²SCAN": 3.97}]}, {"quantity": "the mean of the two charges' relaxation energies, in eV", "methods_and_checks": ["DFT, in supercells of 120 to 224 sites, with the screened hybrid HSE06, r²SCAN with 1/ε∞ of exact exchange (DD-r²SCAN), the middle-range hybrid HISS and plain r²SCAN. Each has its own band edges and its own curves, along the line between the two charges' minima. A small v is a vacancy. These missed their lab check: 20 in HSE06, mostly in GaN, were too large by 0.17 eV on average (53% of their mean), as an offset and not a factor, though changes within a host were good to 28%."], "members": [{"member": "(+2/+1)", "note": "Its own record has further notes.", "HSE06": 2.18, "DD-r²SCAN": 2.28, "HISS": 2.6, "r²SCAN": 1.84}, {"member": "(+1/0)", "HSE06": 0.96, "DD-r²SCAN": 1.01, "HISS": 1.05, "r²SCAN": 0.91}, {"member": "(0/-1)", "note": "Its own record has further notes. HSE06's, DD-r²SCAN's, HISS's and r²SCAN's rest on an extended curve.", "HSE06": 2.21, "HISS": 2.6, "r²SCAN": 1.95}]}, {"quantity": "the classical barrier to capturing an electron, in eV, where the level is in the gap and the curves give one under 2.5", "methods_and_checks": ["DFT, in supercells of 120 to 224 sites, with the screened hybrid HSE06, r²SCAN with 1/ε∞ of exact exchange (DD-r²SCAN), the middle-range hybrid HISS and plain r²SCAN. Each has its own band edges and its own curves, along the line between the two charges' minima. A small v is a vacancy. These missed their lab check: half of 16 in HSE06 were 0.12 to 2.3 eV where the measured activation energy is under 0.09, so a high one doesn't show that the real capture is slow."], "members": [{"member": "(+2/+1)", "note": "Its own record has further notes. HSE06's is 0.1 to 0.4, by where the extension begins."}, {"member": "(+1/0)", "note": "HSE06's, DD-r²SCAN's and HISS's rest on an extended curve."}, {"member": "(0/-1)", "note": "Its own record has further notes. DD-r²SCAN's rests on an extended curve."}]}, {"quantity": "the classical barrier to capturing a hole, in eV, where the level is in the gap and the curves give one under 2.5", "methods_and_checks": ["DFT, in supercells of 120 to 224 sites, with the screened hybrid HSE06, r²SCAN with 1/ε∞ of exact exchange (DD-r²SCAN), the middle-range hybrid HISS and plain r²SCAN. Each has its own band edges and its own curves, along the line between the two charges' minima. A small v is a vacancy. These missed their lab check: half of 16 in HSE06 were 0.12 to 2.3 eV where the measured activation energy is under 0.09, so a high one doesn't show that the real capture is slow."], "members": [{"member": "(+2/+1)", "note": "Its own record has further notes.", "HSE06": 0.0, "DD-r²SCAN": 0.02, "HISS": 0.0, "r²SCAN": 0.06}, {"member": "(+1/0)", "note": "HSE06's rests on an extended curve."}, {"member": "(0/-1)", "note": "Its own record has further notes. HSE06's is not found, as the level stops moving."}]}]}